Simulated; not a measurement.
{"formula": "FeTaO4", "space_group": "Pbcn", "property": "band gap", "method": {"name": "HSE06, without phonons or spin–orbit coupling, but for the values that name the coupling", "program": "dft", "known_error": "In our tests on 44 magnetic insulators of 3d metals, HSE06 missed the measured gap, mostly an edge of absorption, by 0.7 eV on average, and was usually too wide."}, "notes": ["Excitations within a partly filled d shell can absorb light far below this gap.", "That is with the moments along c, and is only an estimate, since a magnet's band edges may be other states in the two methods.", "Coordinates of k are in the reciprocal axes of the conventional cell.", "The remaining notes are on the crystal's structure and ground state.", "r²SCAN+U can choose the wrong magnetic order, or give one to a crystal that really has none."], "values": {"band_gap_eV": 3.47, "gap_type": "indirect", "valence_top_at": "zone-boundary point k = (0.5, 0, 0)", "conduction_bottom_at": "Γ", "least_direct_gap_eV": 3.61, "least_direct_gap_at": "zone-boundary point k = (0.5, 0, 0)", "band_gap_with_spin_orbit_eV": 3.46, "sizes_of_the_largest_moments_within_atomic_spheres_μB": {"Fe": 4.07}}, "measured": ["Measured on FeTaO4 (P42/mnm): ordered moment 2.96 μB (for Fe, 77 K)."], "structure": {"cell": {"a": 4.678, "b": 5.633, "c": 10.066}, "sites": [["Fe", "4a", 0, 0, 0], ["Ta", "4c", 0, 0.332, 0.25], ["O", "8d", 0.2126, 0.2712, 0.0856], ["O", "8d", 0.2276, 0.0381, 0.3293]], "relaxed_in": "r²SCAN+U (U = 2.5 eV on Fe)", "starting_structure": "a calculated one from the Alexandria database"}, "ground_state": {"method": "r²SCAN+U", "program": "dft", "energy_above_hull_meV_per_atom": 10, "band_gap_eV": 2.5, "band_gap_with_spin_orbit_eV": 2.49, "magnetic_order": "antiferromagnetic"}, "notes_on_the_results": {"notes": ["The gap with spin–orbit coupling is HSE06's, less the 0.01 eV that the coupling takes from the gap in r²SCAN+U on this structure.", "The remaining notes are on the crystal's structure and ground state.", "The crystal lies 10 meV per atom above another structure of this formula, one from the Materials Project in space group P2/c."]}, "run_times": {"this_property": ["HSE06 single point with band energies (24 atoms, 24 k-points, bands at 6 k-points, spin-polarised): 34 s on 16 vCPUs (AMD EPYC)."]}}